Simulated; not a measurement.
{"formula": "Cu2MgO3", "space_group": "Pmmn", "property": "band gap and magnetic moments under pressure", "method": {"name": "r²SCAN, from cells of slightly less and more volume with the shape and atoms relaxed, at 0 K", "program": "dft", "known_error": "In our tests of r²SCAN on nine mostly stiff crystals without moments, the gap's dE/d ln V was on average 1.0 eV from the measured one and its dE/dP 7 meV per GPa, though a soft crystal's error per GPa can be many times that, and those tests say nothing of a magnet's slopes."}, "notes": ["The remaining notes are on the crystal's structure and ground state.", "r²SCAN can choose the wrong magnetic order, or give one to a crystal that really has none."], "caution": "Some of these results are doubtful; see the notes after them.", "structure": {"origin_choice": 2, "cell": {"a": 4.001, "b": 9.381, "c": 3.184}, "sites": [["Cu", "4e", 0.25, 0.5867, 0.1652], ["Mg", "2a", 0.25, 0.25, 0.3809], ["O", "2b", 0.25, 0.75, 0.5238], ["O", "4e", 0.25, 0.0969, 0.8892]], "relaxed_in": "r²SCAN", "starting_structure": "a measured one from the Crystallography Open Database"}, "values": {"gap_slope_with_pressure_meV_per_GPa": 11.7, "gap_slope_with_log_volume_eV": -1.18, "least_direct_gap_slope_with_log_volume_eV": 0.54, "log_moment_slope_with_log_volume": 0.06, "hydrostatic_bulk_modulus_GPa": 101}, "ground_state": {"method": "r²SCAN", "program": "dft", "energy_above_hull_meV_per_atom": 35, "band_gap_eV": 1.33, "magnetic_order": "antiferromagnetic"}, "notes_on_the_results": {"notes": ["With 2% less and more volume (steps of 0.02 in ln V), and the shape and atoms relaxed, in the same magnetic order, the pressure changes by +2.13 and −1.92 GPa, which is a bulk modulus of 101 GPa. Each 1% of volume changes a by 0.07%, b by 0.39% and c by 0.54%.", "The r²SCAN gap changes by +24 meV when squeezed and by −23 meV when stretched, so dE/d ln V is −1.18 eV and dE/dP is 11.7 meV per GPa.", "The least direct gap changes by −12 meV when squeezed and by +9 meV when stretched, so its dE/d ln V is 0.54 eV and its dE/dP is −5.3 meV per GPa.", "The integral of the spin density's size, which is 0.27 μB per atom, changes by −0.09% when squeezed and by +0.14% when stretched, so d ln m/d ln V is 0.06.", "A slope of under 1 eV in the volume is within the method's error, so even its sign is unsure.", "The remaining notes are on the crystal's structure and ground state.", "Without a U, the gap in r²SCAN of a compound with moments on an open d shell can be several times too narrow."]}, "run_times": {"this_property": ["r²SCAN relaxation in a fixed cell, 7 runs (24 atoms, 168 k-points, spin-polarised): from 53 s (1 step) to 2.2 min (4 steps) on 16 vCPUs, summing to 11 min.", "r²SCAN single point with band energies, 3 runs (24 atoms, 168 k-points, spin-polarised): from 23 s to 50 s (both of those: bands at 64 k-points) on 16 vCPUs, summing to 1.9 min.", "Together these used 3.5 vCPU-hours."]}}